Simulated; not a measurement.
{"material": "amorphous SiO₂/largely crystalline HfO₂ with an oxide layer of 75% La and 25% Sm", "family": "dipole layers between amorphous silica and largely crystalline hafnia", "design": {"dopant": "La", "codopant": "Sm", "share": 25}, "added_cations_1e14_per_cm2": {"La": 5.44, "Sm": 1.81}, "method": "Learned potentials made this structure. NEP89 quenched the two films, and PET-MAD relaxed them, and then, with every mass set to 25 u, melted the middle of the stack at 5000 K, held it at 3200 K for 4.5 ps, cooled it to 1400 K in 9 ps and then to 100 K, and relaxed it. r²SCAN in our DFT code at 500 eV (PAW, Γ point, dipole correction) then relaxed it for up to 12 steps, towards 0.12 eV/Å. Atoms tagged 0 stayed where the potentials put them, and those tagged 2 moved as one body. The undoped stacks' and crystalline oxides' values were calculated beforehand in our DFT code, with the same PAW files. A threshold shift is the vacuum step of a blank, which is the same stack with a layer of HfO₂, less this stack's. The learned potential is poor for open 4f shells, so it melted Y in place of Sm, and only the DFT relaxation tells the two apart. There Sm is trivalent, with its 4f electrons held in the core, so their levels are left out of the gap.", "check_against_measurements": "This method missed its check: for six elements, differences between mean shifts were 0.32 V off, where 0.25 was allowed and predicting no change gives 0.44. That supports a large change's direction, and not its size. The other quantities are unchecked. No measured shift was compared for Sm.", "limits": "There is no silicon channel, gate metal or fixed charge, and the layer was put at the interface by hand. The potentials have no explicit long-range electrostatics. PET-MAD's energies favour large dipoles more than r²SCAN's do, so it probably exaggerates differences between layers. The slab's free faces can set its gap. The melt's height is fixed by an assumed volume for each oxide, which the added thickness mostly repeats.", "note": "This is one small glass. Its step scatters from glass to glass by 0.6 to 1.2 V, depending on the layer, so only the mean of many is a prediction. A state's shares are as our DFT code divides it among the atoms, and another division would give other shares.", "caution": "Some of these results are doubtful; see the notes after them.", "zero_of_the_shifts": "The blank only adds HfO₂ to HfO₂, which should shift nothing, yet its vacuum step lies 0.26 ± 0.05 V from that of the stack with no layer, for an unknown cause. So the zero of these shifts is unsure by about that much, and those from the blank were mostly more negative than the measured ones.", "threshold_shift_of_all_cells_V": {"mean": -0.629, "standard_error": 0.072, "cells": 127, "mean_from_the_stack_with_no_layer": -0.373}, "r2SCAN": {"vacuum_step_hafnia_less_silica_eV": -1.821, "slab_gap_eV": 4.153, "highest_filled_state_shares": {"O": 0.95, "Si": 0.03, "Hf": 0.0, "La": 0.0, "Sm": 0.01}, "lowest_empty_state_shares": {"O": 0.39, "Si": 0.0, "Hf": 0.6, "La": 0.0, "Sm": 0.0}, "threshold_shift_V": 0.32, "largest_force_left_eV_per_angstrom": 0.116, "dopants": {"La": {"effective_coordination_number": 4.99, "oxygen_bond_angstrom": 2.409, "share_of_its_oxygens_on_Si": 0.5, "share_of_its_oxygens_on_Hf": 0.54}, "Sm": {"effective_coordination_number": 4.7, "oxygen_bond_angstrom": 2.287, "share_of_its_oxygens_on_Si": 0.67, "share_of_its_oxygens_on_Hf": 0.33}}, "Si_O_Si_bridges": 40, "oxygens_on_one_Si": 16, "O_O_bonds": 0}, "structure_from_the_learned_potentials": {"cell_angstrom": [10.5, 10.5, 30.0], "elements": "O Si O O O O Si O O O Si O O O Si O O Si O Si O Si O O O Si O Si Si O Si Si O O O O Si O O O O O Si O O O O O Si Si Si Si O O O O O O O O Si O O Si Si Si O O Si O Si O O Hf O Hf Hf Hf Hf O Hf O Hf Hf O O Hf O Hf O Hf O Hf O O Hf O O O Hf O Hf O O O O O O O O O O Hf O O O O O O O O O O O Hf Hf Hf O Hf O O Hf O O O O Hf O Hf O Hf O O O La O O O La O O O Sm La O Sm O O La O O La La O", "tags": "01010000100110100100010101110100001000111101111011010101101111101001001111221122122112121211222211111221222112212122211112221221111212111222212111111111111111111111", "positions_angstrom": [[2.121, 7.28, 5.453], [7.014, 9.076, 9.931], [10.264, 1.556, 8.188], [4.834, 2.395, 13.151], [2.691, 8.242, 7.943], [8.355, 8.876, 7.008], [4.831, 10.38, 6.337], [0.05, 10.174, 6.228], [7.854, 0.282, 12.61], [6.27, 8.581, 8.576], [0.687, 0.964, 6.965], [9.925, 6.867, 15.084], [1.404, 2.346, 10.115], [10.127, 7.461, 5.824], [2.332, 7.25, 11.281], [0.096, 8.623, 8.24], [5.405, 4.219, 6.603], [4.864, 5.608, 10.398], [1.073, 3.748, 7.793], [0.381, 2.865, 8.947], [3.674, 9.359, 5.759], [8.738, 3.84, 10.994], [3.021, 3.514, 5.93], [7.876, 10.488, 9.894], [0.8, 4.905, 5.469], [4.83, 4.017, 12.805], [3.926, 4.829, 13.878], [4.447, 1.003, 13.9], [0.868, 6.426, 6.037], [4.733, 4.17, 11.186], [1.425, 3.586, 6.218], [3.498, 0.993, 8.56], [4.831, 1.484, 5.863], [4.603, 10.494, 7.929], [4.181, 10.426, 12.704], [6.742, 6.724, 6.846], [9.913, 8.779, 6.778], [4.023, 2.496, 8.162], [3.554, 0.622, 10.132], [1.185, 2.62, 12.766], [9.926, 1.094, 11.276], [8.033, 5.25, 10.712], [6.857, 8.356, 7.09], [3.378, 6.184, 10.674], [1.674, 9.258, 14.871], [9.735, 3.678, 9.734], [8.068, 7.832, 10.177], [1.055, 6.288, 7.656], [2.408, 10.433, 15.769], [7.564, 6.702, 11.238], [1.317, 7.613, 8.546], [8.533, 7.083, 15.948], [0.813, 2.128, 5.815], [1.541, 7.018, 12.688], [2.126, 0.716, 7.707], [3.149, 8.645, 11.256], [1.701, 0.221, 11.837], [6.137, 9.443, 6.094], [7.766, 2.473, 11.067], [1.197, 7.349, 10.122], [3.191, 10.228, 11.423], [9.297, 3.924, 12.502], [1.305, 0.625, 16.721], [5.452, 5.758, 7.216], [8.319, 0.886, 11.169], [3.242, 7.932, 6.425], [4.287, 6.706, 6.61], [5.99, 9.213, 11.136], [4.372, 2.923, 6.619], [5.309, 5.519, 8.823], [0.94, 1.644, 11.534], [8.01, 7.347, 12.667], [2.264, 9.826, 18.926], [6.163, 3.21, 20.398], [2.649, 3.458, 22.526], [4.4, 4.872, 23.012], [0.847, 0.844, 18.68], [7.961, 0.757, 19.052], [4.399, 10.12, 23.025], [6.154, 5.984, 22.731], [7.85, 5.995, 19.209], [9.648, 3.455, 22.53], [0.899, 4.87, 23.012], [2.619, 3.167, 20.379], [9.645, 4.873, 18.843], [2.649, 0.732, 22.729], [9.69, 8.777, 20.442], [4.398, 8.746, 24.497], [1.15, 5.812, 18.844], [7.896, 3.497, 24.484], [4.474, 5.608, 18.831], [8.536, 7.112, 17.59], [9.65, 2.204, 24.113], [2.649, 8.706, 22.542], [4.396, 3.5, 24.482], [0.9, 10.118, 23.025], [6.433, 9.706, 18.678], [7.912, 4.7, 20.869], [9.666, 10.007, 18.877], [9.708, 3.347, 20.375], [5.24, 7.427, 14.593], [7.901, 4.87, 23.015], [0.899, 6.304, 24.542], [7.866, 9.968, 20.852], [4.4, 1.061, 24.542], [6.147, 3.46, 22.528], [6.147, 8.708, 22.542], [0.822, 2.08, 20.481], [9.578, 2.118, 18.6], [0.9, 1.06, 24.543], [0.902, 3.499, 24.482], [8.109, 7.466, 20.505], [2.65, 7.451, 24.121], [0.942, 4.634, 20.814], [7.905, 6.304, 24.545], [9.649, 0.727, 22.734], [6.152, 0.733, 22.731], [2.711, 4.499, 18.825], [6.278, 1.955, 18.774], [6.333, 4.518, 13.222], [0.611, 7.442, 19.955], [9.651, 5.982, 22.727], [9.648, 8.704, 22.54], [4.4, 6.306, 24.541], [6.293, 8.631, 20.405], [7.898, 10.118, 23.027], [6.15, 2.208, 24.112], [6.408, 4.566, 18.737], [2.442, 8.579, 20.395], [4.392, 2.11, 20.6], [0.857, 9.825, 20.999], [2.65, 2.209, 24.111], [3.155, 1.11, 14.857], [2.648, 5.985, 22.726], [9.323, 3.18, 15.137], [4.396, 9.445, 20.723], [5.694, 5.396, 15.095], [7.9, 1.059, 24.547], [9.651, 7.451, 24.121], [0.9, 8.746, 24.497], [6.151, 7.453, 24.123], [4.519, 4.673, 20.755], [7.895, 8.744, 24.498], [2.536, 1.976, 18.695], [3.018, 7.366, 15.691], [1.485, 6.265, 16.997], [3.07, 6.995, 19.332], [5.786, 0.354, 14.589], [0.413, 4.239, 14.062], [6.281, 3.466, 15.628], [7.946, 8.52, 15.334], [3.718, 9.673, 16.496], [6.33, 8.861, 13.169], [4.291, 0.604, 18.763], [7.577, 5.798, 15.665], [6.528, 9.77, 16.408], [4.578, 5.812, 16.804], [5.923, 6.545, 11.2], [7.524, 2.527, 13.792], [7.989, 2.163, 20.604], [5.911, 7.004, 19.336], [10.291, 8.403, 13.542], [8.026, 3.337, 17.02], [7.772, 0.85, 16.953]]}, "structure_after_r2SCAN": {"cell_angstrom": [10.5, 10.5, 30.0], "elements": "O Si O O O O Si O O O Si O O O Si O O Si O Si O Si O O O Si O Si Si O Si Si O O O O Si O O O O O Si O O O O O Si Si Si Si O O O O O O O O Si O O Si Si Si O O Si O Si O O Hf O Hf Hf Hf Hf O Hf O Hf Hf O O Hf O Hf O Hf O Hf O O Hf O O O Hf O Hf O O O O O O O O O O Hf O O O O O O O O O O O Hf Hf Hf O Hf O O Hf O O O O Hf O Hf O Hf O O O La O O O La O O O Sm La O Sm O O La O O La La O", "tags": "01010000100110100100010101110100001000111101111011010101101111101001001111221122122112121211222211111221222112212122211112221221111212111222212111111111111111111111", "positions_angstrom": [[2.121, 7.28, 5.453], [7.071, 9.121, 9.879], [10.264, 1.556, 8.188], [5.054, 2.436, 13.126], [2.691, 8.242, 7.943], [8.355, 8.876, 7.008], [4.831, 10.38, 6.337], [0.05, 10.174, 6.228], [8.033, 0.291, 12.6], [6.27, 8.581, 8.576], [0.687, 0.964, 6.965], [10.16, 6.937, 14.862], [1.452, 2.371, 10.073], [10.127, 7.461, 5.824], [2.403, 7.28, 11.271], [0.096, 8.623, 8.24], [5.405, 4.219, 6.603], [4.904, 5.64, 10.39], [1.073, 3.748, 7.793], [0.381, 2.865, 8.947], [3.674, 9.359, 5.759], [8.727, 3.873, 10.91], [3.021, 3.514, 5.93], [7.999, 10.497, 9.867], [0.8, 4.905, 5.469], [4.984, 4.051, 12.78], [4.072, 4.851, 13.854], [4.602, 1.084, 13.902], [0.868, 6.426, 6.037], [4.816, 4.205, 11.173], [1.425, 3.586, 6.218], [3.498, 0.993, 8.56], [4.831, 1.484, 5.863], [4.603, 10.494, 7.929], [4.287, 10.484, 12.728], [6.742, 6.724, 6.846], [9.913, 8.779, 6.778], [4.023, 2.496, 8.162], [3.609, 0.639, 10.135], [1.31, 2.703, 12.695], [10.023, 1.131, 11.255], [7.963, 5.242, 10.575], [6.857, 8.356, 7.09], [3.407, 6.199, 10.643], [1.536, 9.602, 14.653], [9.731, 3.704, 9.668], [8.097, 7.851, 10.1], [1.055, 6.288, 7.656], [2.38, 10.649, 15.614], [7.594, 6.707, 11.149], [1.317, 7.613, 8.546], [8.782, 7.288, 15.652], [0.813, 2.128, 5.815], [1.649, 7.008, 12.689], [2.126, 0.716, 7.707], [3.218, 8.675, 11.32], [1.782, 0.258, 11.836], [6.137, 9.443, 6.094], [7.821, 2.472, 11.052], [1.24, 7.414, 10.141], [3.286, 10.266, 11.448], [9.371, 4.035, 12.366], [1.427, 0.978, 16.62], [5.452, 5.758, 7.216], [8.419, 0.907, 11.143], [3.242, 7.932, 6.425], [4.287, 6.706, 6.61], [6.028, 9.333, 11.048], [4.372, 2.923, 6.619], [5.309, 5.519, 8.823], [1.033, 1.688, 11.511], [8.121, 7.321, 12.551], [2.744, 10.49, 18.78], [6.546, 3.821, 20.228], [3.046, 4.081, 22.355], [4.796, 5.495, 22.841], [1.224, 1.384, 18.574], [8.359, 1.356, 18.951], [4.796, 10.742, 22.854], [6.55, 6.607, 22.561], [8.186, 6.589, 19.028], [10.044, 4.077, 22.359], [1.296, 5.492, 22.841], [2.988, 3.744, 20.205], [9.992, 5.509, 18.712], [3.045, 1.355, 22.558], [10.085, 9.378, 20.299], [4.794, 9.368, 24.326], [1.516, 6.421, 18.76], [8.292, 4.119, 24.314], [4.816, 6.205, 18.681], [8.69, 7.638, 17.265], [10.046, 2.826, 23.943], [3.045, 9.329, 22.371], [4.792, 4.123, 24.312], [1.297, 10.74, 22.854], [6.812, 10.33, 18.571], [8.275, 5.32, 20.705], [10.019, 10.571, 18.726], [10.082, 3.961, 20.219], [5.319, 7.463, 14.394], [8.298, 5.493, 22.844], [1.295, 6.927, 24.372], [8.254, 10.582, 20.711], [4.796, 1.684, 24.371], [6.543, 4.082, 22.357], [6.543, 9.33, 22.371], [1.206, 2.699, 20.346], [9.948, 2.705, 18.494], [1.296, 1.682, 24.373], [1.298, 4.121, 24.312], [8.498, 8.091, 20.267], [3.046, 8.074, 23.95], [1.304, 5.244, 20.675], [8.301, 6.926, 24.375], [10.046, 1.35, 22.563], [6.548, 1.355, 22.561], [3.064, 5.097, 18.72], [6.734, 2.57, 18.592], [6.482, 4.587, 13.158], [1.012, 8.093, 19.809], [10.047, 6.605, 22.557], [10.044, 9.326, 22.37], [4.796, 6.928, 24.37], [6.66, 9.241, 20.246], [8.294, 10.74, 22.856], [6.546, 2.83, 23.942], [6.752, 5.17, 18.594], [2.87, 9.227, 20.22], [4.774, 2.701, 20.318], [1.252, 10.487, 20.799], [3.047, 2.831, 23.94], [3.276, 1.301, 14.788], [3.044, 6.607, 22.556], [9.514, 3.526, 15.003], [4.797, 10.081, 20.565], [5.819, 5.543, 15.01], [8.296, 1.681, 24.376], [10.047, 8.073, 23.95], [1.296, 9.368, 24.326], [6.548, 8.076, 23.952], [4.91, 5.265, 20.611], [8.291, 9.367, 24.328], [2.86, 2.589, 18.46], [3.098, 7.619, 15.349], [1.689, 6.758, 16.898], [3.43, 7.594, 19.208], [5.923, 0.461, 14.655], [0.599, 4.528, 13.779], [6.507, 3.668, 15.622], [8.342, 8.719, 14.897], [3.563, 9.722, 16.267], [6.447, 8.938, 13.114], [4.683, 1.297, 18.412], [7.73, 6.067, 15.522], [7.227, 10.038, 16.355], [4.767, 6.133, 16.682], [5.945, 6.622, 11.165], [7.731, 2.655, 13.794], [8.365, 2.776, 20.492], [6.257, 7.628, 19.157], [10.343, 8.65, 13.292], [8.365, 3.866, 16.889], [8.241, 1.311, 16.788]]}, "notes_on_the_results": {"known_limit": "Where our DFT code holds a lanthanide's 4f shell in the core, it uses pslibrary's PAW files with an added f projector. That projector was set by agreement with VASP, so a repeat in VASP isn't wholly independent. "}, "run_times": ["melt and quench of 2 cells with the learned potential PET-MAD, 64 runs (164 atoms): 2,258 to 6,462 s each on 4 vCPUs (AMD EPYC, Intel Xeon).", "r²SCAN relaxation in our DFT code, 128 runs (164 atoms): 135 to 974 s each on 16 vCPUs (AMD EPYC, Intel Xeon).", "HSE06 single point in our DFT code, 4 runs (164 atoms): 419 to 680 s each on 16 vCPUs (AMD EPYC, Intel Xeon)."]}